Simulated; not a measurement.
{"formula": "Zr4MnPd", "space_group": "P4/mcc", "property": "Bader charges", "method": {"name": "r²SCAN, with Bader's analysis of the density", "program": "our DFT code", "known_error": "In our tests on over 100 crystals, our DFT code's and VASP's mean charges of an element differed by 0.01 e in the median, and by about 0.3 e at most, in perchlorates, where our DFT code's match a calculation with all the electrons."}, "notes": ["A Bader charge is not an oxidation state: in a salt it's usually smaller, and in an alloy it also counts how the atoms share the space.", "Our own script averages the atoms' charges, and gives any maximum of the density on a bond between two like atoms of a non-metal or metalloid to those atoms.", "Electrons between the atoms, as in an electride, count as an atom's unless the density has a maximum there.", "The remaining notes are on the crystal's structure and ground state.", "r²SCAN can give a metal moments that are too large, or that the real one lacks, and can choose the wrong order."], "structure": {"cell": {"a": 6.703, "c": 5.367}, "sites": [["Zr", "8m", 0.1575, 0.3365, 0], ["Mn", "2a", 0, 0, 0.25], ["Pd", "2c", 0.5, 0.5, 0.25]], "relaxed_in": "r²SCAN", "starting_structure": "a calculated one from the Alexandria database"}, "values": {"mean_charges_e": {"Zr": 0.75, "Mn": -1.42, "Pd": -1.58}, "mean_basin_volumes_Å3": {"Zr": 19.3, "Mn": 20.8, "Pd": 22.5}}, "ground_state": {"method": "r²SCAN", "program": "our DFT code", "energy_above_hull_meV_per_atom": 54, "magnetic_order": "antiferromagnetic"}, "run_times": {"this_property": ["Our DFT code, r²SCAN single point with Bader charges (24 atoms, 180 k-points, spin-polarised): 47 s on 16 vCPUs (AMD EPYC)."]}}